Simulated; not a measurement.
{"formula": "NbN", "space_group": "Fm-3m", "property": "relaxed structure and ground state", "method": {"name": "PBE+D3", "program": "dft", "in_general": "The crystal is relaxed with density functional theory in a plane-wave PAW code, using PBE+D3, with spin. That is PBE, a GGA functional, with the D3(BJ) correction for dispersion forces. DFT starts from a learned potential's guess (PET-MAD or PET-OMat) where that lies near the starting structure, and from the starting structure too where the guess goes far. A few collinear magnetic orders are tried wherever a moment survives, and the relaxation keeps the starting symmetry unless such an order lowers it. All this is at 0 K, for perfectly ordered crystals, without zero-point energy, spin–orbit coupling or a Hubbard U."}, "structure": {"cell": {"a": 4.384}, "sites": [["Nb", "4a", 0, 0, 0], ["N", "4b", 0.5, 0.5, 0.5]], "relaxed_in": "PBE+D3", "starting_structure": "a measured one from the Crystallography Open Database", "before_relaxation": {"space_group": "Fm-3m", "cell": {"a": 4.382}, "sites": [["Nb", "4a", 0, 0, 0], ["N", "4b", 0.5, 0.5, 0.5]]}}, "values": {"volume_Å3_per_atom": 10.53, "density_g_per_cm3": 8.43, "formation_energy_eV_per_atom": -1.086, "band_gap_eV": 0.0, "magnetic_order": "none"}, "measured": ["Measured at an unlisted temperature: a = 4.382 Å (Yen et al., Journal of Applied Physics 38, 2268, 1967; COD 1539407). The relaxed volume is 0.1% larger."], "notes_on_the_results": {"notes": ["Relaxed NbN: space group Fm-3m, 2 atoms in the primitive cell, 10.53 Å³ per atom, 8.43 g/cm³", "Neighbours: Nb has 6 N at 2.19 Å and 12 Nb at 3.10 Å [NbN₆ octahedron]. N has 6 Nb at 2.19 Å.", "Formation energy: −1.086 eV per atom, from bcc Nb (space group Im-3m) and N₂ molecules.", "Magnetism: no moments. No lower state came from starting with parallel spins.", "Band gap (PBE+D3): none, so it is a metal. The density of states at the Fermi level, averaged over about 0.1 eV, is 0.43 per eV per atom."]}, "run_times": {"this_calculation": ["PBE+D3 single point, 4 runs (2 atoms): from 1 s (432 k-points, spin-polarised) to 4 s (14×14×14 k-mesh, spin-polarised, light settings) on 4 vCPUs (AMD EPYC), summing to 9 s.", "PBE+D3 relaxation, 2 runs (2 atoms): 3 s (16×16×16 k-mesh, 5 steps) and 7 s (21×21×21 k-mesh, 4 steps) on 4 vCPUs (AMD EPYC).", "PBE+D3 single point with band energies (2 atoms, 13×13×13 k-mesh, bands at 298 k-points): 2 s on 4 vCPUs (AMD EPYC).", "s-dftd3, D3 dispersion energies at several volumes (2 atoms): 1 s on 4 vCPUs (AMD EPYC).", "Together these used 88 vCPU-seconds."]}}